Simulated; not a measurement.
{"film": "amorphous In–Al–Zn oxide (In:Al:Zn = 3:1:2)", "defect": "one added H", "series": "Added H atoms in amorphous In–Al–Zn oxide (In:Al:Zn = 3:1:2), from site to site", "method": "Plane-wave PAW DFT in our DFT code, at the one k-point (¼, ¼, ¼) and at the film's own fixed lattice. r²SCAN found the structures, with the middle of a smooth cutoff at 330 eV in the searches and then at 540 eV. HSE06, DD-PBE0 and HISS are single points at those structures, at 510 eV. DD-PBE0 has 1/ε∞ = 0.274 of exact exchange, by the film's calculated ε∞, and HISS is a double range-separated hybrid. An even number of electrons was relaxed without spin, and then tested for a lower magnetic state in r²SCAN, but in the hybrids only at saddles with a narrow gap. \"HSE06, relaxed\" is no single point, but has each structure converged again in HSE06. At each charge DFT relaxed starting structures about the site, and for a full shell that stayed there a learned potential proposed more. The lowest form at the site was taken, which needn't be the lowest in the cell. Where hops were searched, it then settled, step by step, into any lower minimum that it reaches with its electrons kept, either over less than 0.2 eV or, if that minimum is no hop away, by a way no higher than its lowest hop. Values are for the settled form unless they say otherwise. H was searched throughout one sphere, of radius 3.5 Å about an O, so its forms lie at different places. At +1 it's a hydroxyl. At −1 it was searched as H⁻ on metal, and separately as a hydroxyl beside two electrons that metals trap within 4.2 Å of the H, and a level takes the lower of those in each method unless it says otherwise. That second search mostly began by drawing two metals together as the O between them made way, or by making room for a lone pair on any Sn, Sb or Ge. It had no learned potential, hops or settling, so how fast its form arises is unknown, and charge 0 wasn't started from it. A hop moves an O or H by over 1.5 Å to another site, or changes what an H is bonded to. It keeps any trapped electrons at every minimum and saddle on its way, and in r²SCAN has a barrier back of at least 0.15 eV. Its barrier is r²SCAN's highest saddle over the start, with no zero-point energy or correction for images. Where it has several, those within 0.1 eV of that one were tested too, and some lower ones, as where its prefactor is large. Its rate adds the waiting time over any of them that lengthens the wait by a quarter or more in some method. An untested one may still be the slowest. A rate is along that one way, and counts no time in any minimum but the start. A hop's end may fall further. A single hop may be undone, so these aren't the activation energies of diffusion. Climbing-image nudged elastic bands (NEBs) ran towards the likeliest neighbouring minima. A saddle was sought at each hump, and any that converged was relaxed down both sides, until saddles, or NEBs with no hump, joined the two ends, or a few rounds had run. The lowest hops found are given, with each sort of end in turn. Rates are from harmonic transition-state theory with quantum modes and no thermal expansion, times Skodje and Truhlar's tunnelling factor for a parabolic barrier. A prefactor is one saddle's rate divided by exp(−barrier/kT), so it includes the zero-point energy, which the barrier leaves out. Every method's rate has r²SCAN's prefactor, in which any other mode within 15 cm⁻¹ of zero counts as 15. The modes are the whole cell's, at the lower cutoff. Structures and charges are r²SCAN's. A metal counts as bonded to O and to H within 2.65 and 2.45 Å for In, 2.35 and 2.2 Å for Al and 2.5 and 2.25 Å for Zn. A bond to O is broken or made if it passes that by 0.15 Å on both sides. Coordinates are in Å from the O, the vacant site, the H or the middle of two H.", "film's_making": "The film is modelled by 6 cubic and periodic cells of 154 atoms, with no surface and no hydrogen of their own. They're fully oxidised (In at +3, Al at +3, Zn at +2), so no cation dopes them, and they have no carriers. A learned potential cooled each from a melt, at 30 K/ps from 1,900 to 700 K, at no pressure. Its cations began mixed at random, and cells so small can't show whether they would separate. r²SCAN relaxed the cells to zero pressure, though a cube keeps a shear stress, mostly of 1 to 2 GPa, and aged them: it put a vacancy (neutral, and +2) or a proton at each O, or a hydride beside each metal atom, relaxed, undid that and relaxed again, and kept forms that were over 0.04 eV lower with no O–O or metal–metal bond. A wider search can still find lower ones. A sputtered or ALD film isn't made so, and its structure may differ.", "known_errors": "A random sample of defects was repeated, across some tens of amorphous oxides of In or Sn with various other cations. At the same structures, 55 r²SCAN barriers differed in VASP by 0.04 eV (root mean square; 5% of their mean). Against the RPA at the same structures, 227 barriers differed by 14% of their mean in r²SCAN, 8% in HSE06, 7% in DD-PBE0 and 18% in HISS (root mean squares). On average r²SCAN's were 7% lower, and HISS's 7% higher. The following tests are of the same methods in amorphous In–Ga–Zn oxides, and not in this film. At 34 sites r²SCAN's search was repeated with twice the effort and another seed. Of their 50 lowest barriers, 37 stayed within 0.05 eV. The rest moved by a median of 24%, and three several-fold, mostly as the defect began in another form. At the full cutoff and with opposite finite differences, 12 hops' r²SCAN prefactors moved by 0.08 of a decade (root mean square; 20%), but the harmonic approximation itself wasn't tested. Converged again in cells eight times as large, in r²SCAN at the lower cutoff, 61 barriers moved by 0.10 eV (root mean square; 12% of their mean), and most where the defect rearranges the film widely. Nine more had saddles whose filled level lay over r²SCAN's conduction edge or within 0.3 eV of it, and at least four of those ionised. Even with their electrons kept at the defect, the nine fell by 25% on average (17% in HSE06 at those structures), and two by over 75%. ", "lab_check": "Nothing that this method gives for defects in this film has been checked against measurements. Against six measured amorphous oxides with Sn or Mg, HSE06's gaps were on average 31% too narrow, and HISS's and DD-PBE0's 12 and 15% off (root mean squares). What follows is of the same method in oxides of In, Ga and Zn alone. We found no measurement of single hops in a film, or of H⁻'s, so only H⁺'s long-range diffusion was tested. For H⁺ in crystalline In₂O₃, HSE06's diffusivity at 450 °C was 6 times the measured one, within our bar of 30 times, but its activation energy was 44% (0.21 eV) too high, which misses our bar of 25%. In amorphous InGaZnO₄, HSE06's diffusivity (a geometric mean of eight cells) was off from four measured ones by a factor of 12 (from the logarithms' root mean square), within the bar of 30, being about 12 times too low at 100 °C and 19 times too high at 400. Its activation energy was 54% (0.44 eV) over the slope through those four, which misses the bar of 25%, and the other methods' were 46 to 68% over. The search was widened after the first comparison, in which HSE06 had a factor of 14 and 61%. The four are from one study, by way of a later paper's figure, of films rich in H whose ratio we took to be 1:1:1, and don't lie on one line: deuterium's slope up to 200 °C is 0.89 eV, and H's from 300 °C is 1.29. In crystalline ZnO, where we set no bar as measured slopes disagree, HSE06's diffusivity at 300 °C was about 85 times two measured ones, which traps may lower. Models of films' anneals and transistors' drift that were built on like calculations have missed their tests against measurements.", "cell": {"atoms": "In33 Al11 Zn22 O88", "side_Å": 12.48, "film's_density_g/cm³": 5.88}, "site": "cell 1, site 139, an O that was chosen at random, apart from its cell's others", "charges": [{"charge": "+1", "start": {"hydrogen_is": "a hydroxyl", "hydrogen": [{"nearest_O_Å": 0.982, "next_O_Å": 1.84, "between_those_O_Å": 2.81, "nearest_O's_metals": "Zn at 1.94 Å (4 O), In at 2.20 Å (6 O)", "Bader_charge_e": 0.59}]}, "search": "18 relaxations at neighbouring places, 25 NEBs and 27 saddles", "hops": [{"hop": "the proton moves to another O", "saddles_on_the_way": 2, "at_the_highest": "H turns on its O", "H_moves_Å": [3.17], "film's_change": {"furthest_move": "O by 1.34 Å", "move_over_0.5_Å": "6 O, 3 Zn and 1 In", "bonds_broken": "3 In–O, 1 Al–O and 4 Zn–O", "bonds_made": "3 In–O and 5 Zn–O"}, "saddle": {"its_unstable_mode_moves_most": "H", "hydrogen": [{"nearest_O_Å": 0.973, "next_O_Å": 2.1, "between_those_O_Å": 3.05, "nearest_O's_metals": "Zn at 1.92 Å (4 O), In at 2.23 Å (6 O)", "Bader_charge_e": 0.57}], "atoms_within_3.5_Å_of_the_moving_H_xyz": "H 0.00 0.00 0.00; O 0.72 -0.19 0.62; O -1.20 0.87 -1.48; Zn 1.38 -1.66 -0.44; O -1.40 -1.68 -0.51; In 0.19 1.29 2.21; Zn -0.51 2.49 -0.43; In -2.61 -0.05 -0.03; O -1.66 1.71 1.14; In -0.94 -1.16 -2.53; Zn -0.18 -1.98 2.23; O 0.82 2.90 0.95; O -0.84 -0.38 3.12; O 0.82 -2.54 -2.03", "imaginary_wavenumber_cm⁻¹": 98}, "end": {"hydrogen_is": "a hydroxyl", "hydrogen": [{"nearest_O_Å": 1.011, "next_O_Å": 1.59, "between_those_O_Å": 2.59, "nearest_O's_metals": "Zn at 2.00 Å (5 O), In at 2.13 Å (6 O), In at 2.28 Å (6 O)", "Bader_charge_e": 0.61}]}, "end_over_the_start_eV": {"r²SCAN": 0.25, "HSE06": 0.21, "DD-PBE0": 0.22, "HISS": 0.21, "HSE06, relaxed": 0.19}, "barrier_eV": {"r²SCAN": 0.78, "HSE06": 0.76, "DD-PBE0": 0.77, "HISS": 0.82, "HSE06, relaxed": 0.77}, "barrier's_range_across_methods": {"eV": 0.06, "percent_of_their_mean": 7}, "zero-point_change_eV": -0.03, "rates": {"100 °C": {"prefactor_THz": 29.0, "log10_of_the_rate_per_second": {"r²SCAN": 3.0, "HSE06": 3.2, "DD-PBE0": 3.0, "HISS": 2.4, "HSE06, relaxed": 3.1}, "range_in_decades": 0.8, "H's_rate_over_D's": 1.0}, "250 °C": {"prefactor_THz": 28.0, "log10_of_the_rate_per_second": {"r²SCAN": 6.0, "HSE06": 6.1, "DD-PBE0": 6.0, "HISS": 5.6, "HSE06, relaxed": 6.1}, "range_in_decades": 0.6, "H's_rate_over_D's": 1.0}, "400 °C": {"prefactor_THz": 29.0, "log10_of_the_rate_per_second": {"r²SCAN": 7.6, "HSE06": 7.8, "DD-PBE0": 7.7, "HISS": 7.3, "HSE06, relaxed": 7.7}, "range_in_decades": 0.4, "H's_rate_over_D's": 1.0}}}, {"hop": "the proton moves to another O", "saddles_on_the_way": 1, "H_moves_Å": [2.71], "film's_change": {"furthest_move": "O by 0.66 Å", "move_over_0.5_Å": "1 O", "bonds_broken": "1 Zn–O", "bonds_made": "2 Al–O and 1 Zn–O"}, "saddle": {"its_unstable_mode_moves_most": "H", "hydrogen": [{"nearest_O_Å": 1.132, "next_O_Å": 1.34, "between_those_O_Å": 2.43, "nearest_O's_metals": "Al at 1.86 Å (5 O), Al at 1.86 Å (5 O), Zn at 2.27 Å (5 O)", "Bader_charge_e": 0.62}], "atoms_within_3.5_Å_of_the_moving_H_xyz": "H 0.00 0.00 0.00; O 0.23 -0.85 0.71; O -0.58 0.67 -1.01; Zn -1.96 -0.69 0.13; Al 1.46 -1.76 -0.36; O 0.30 1.99 1.33; Zn -0.83 -0.54 -2.43; O 0.27 -2.03 -1.65; In -1.25 2.45 -0.10; O -2.39 0.95 1.01; O 2.70 -0.50 -0.58; Al 0.44 -1.82 2.28; In 2.49 1.55 0.94; In -1.12 1.17 2.75; O -2.21 -2.39 -0.64; O 2.23 2.39 -0.91; O -0.64 -0.74 3.27; O 1.92 -2.66 1.13", "imaginary_wavenumber_cm⁻¹": 649}, "end": {"hydrogen_is": "a hydroxyl", "hydrogen": [{"nearest_O_Å": 0.991, "next_O_Å": 1.73, "between_those_O_Å": 2.7, "nearest_O's_metals": "Al at 1.88 Å (5 O), Al at 1.93 Å (5 O), Zn at 2.14 Å (4 O)", "Bader_charge_e": 0.62}]}, "end_over_the_start_eV": {"r²SCAN": 0.56, "HSE06": 0.58, "DD-PBE0": 0.58, "HISS": 0.59, "HSE06, relaxed": 0.58}, "barrier_eV": {"r²SCAN": 0.95, "HSE06": 1.02, "DD-PBE0": 1.04, "HISS": 1.13, "HSE06, relaxed": 1.02}, "barrier's_range_across_methods": {"eV": 0.18, "percent_of_their_mean": 18}, "zero-point_change_eV": -0.13, "rates": {"100 °C": {"prefactor_THz": 300.0, "log10_of_the_rate_per_second": {"r²SCAN": 1.6, "HSE06": 0.8, "DD-PBE0": 0.5, "HISS": -0.8, "HSE06, relaxed": 0.7}, "range_in_decades": 2.5, "H's_rate_over_D's": 3.5}, "250 °C": {"prefactor_THz": 99.0, "log10_of_the_rate_per_second": {"r²SCAN": 4.8, "HSE06": 4.2, "DD-PBE0": 4.0, "HISS": 3.1, "HSE06, relaxed": 4.2}, "range_in_decades": 1.7, "H's_rate_over_D's": 2.5}, "400 °C": {"prefactor_THz": 55.0, "log10_of_the_rate_per_second": {"r²SCAN": 6.6, "HSE06": 6.1, "DD-PBE0": 6.0, "HISS": 5.3, "HSE06, relaxed": 6.1}, "range_in_decades": 1.4, "H's_rate_over_D's": 2.1}}}, {"hop": "the proton moves to another O", "saddles_on_the_way": 2, "H_moves_Å": [3.05], "film's_change": {"furthest_move": "O by 0.66 Å", "move_over_0.5_Å": "4 O and 2 In", "bonds_broken": "1 In–O and 2 Zn–O", "bonds_made": "1 In–O, 1 Al–O and 1 Zn–O"}, "saddle": {"its_unstable_mode_moves_most": "H", "hydrogen": [{"nearest_O_Å": 1.217, "next_O_Å": 1.26, "between_those_O_Å": 2.44, "nearest_O's_metals": "In at 2.09 Å (5 O), Zn at 2.13 Å (4 O), In at 2.31 Å (6 O)", "Bader_charge_e": 0.61}], "atoms_within_3.5_Å_of_the_moving_H_xyz": "H 0.00 0.00 0.00; O 0.89 -0.36 -0.74; O -0.78 0.06 0.98; Zn -1.42 -1.71 0.60; In 2.15 0.11 0.86; Zn -0.04 -1.41 -2.34; O -0.89 -2.61 -1.10; In -1.55 1.20 2.57; In 2.09 0.71 -2.41; O 1.82 1.61 2.22; O 2.78 1.70 -0.61; O 0.36 1.85 -2.79; O -0.24 -3.05 1.48; O 2.04 -1.37 2.43", "imaginary_wavenumber_cm⁻¹": 1080}, "end": {"hydrogen_is": "a hydroxyl", "hydrogen": [{"nearest_O_Å": 0.975, "next_O_Å": 1.92, "between_those_O_Å": 2.73, "nearest_O's_metals": "In at 2.12 Å (6 O), In at 2.37 Å (6 O), Zn at 2.49 Å (5 O)", "Bader_charge_e": 0.57}]}, "end_over_the_start_eV": {"r²SCAN": 0.61, "HSE06": 0.71, "DD-PBE0": 0.74, "HISS": 0.85, "HSE06, relaxed": 0.7}, "barrier_eV": {"r²SCAN": 1.0, "HSE06": 1.06, "DD-PBE0": 1.1, "HISS": 1.23, "HSE06, relaxed": 1.06}, "barrier's_range_across_methods": {"eV": 0.23, "percent_of_their_mean": 21}, "zero-point_change_eV": -0.17, "rates": {"100 °C": {"prefactor_THz": 7900.0, "log10_of_the_rate_per_second": {"r²SCAN": 2.4, "HSE06": 1.5, "DD-PBE0": 1.0, "HISS": -0.7, "HSE06, relaxed": 1.5}, "range_in_decades": 3.1, "H's_rate_over_D's": 5.8}, "250 °C": {"prefactor_THz": 1600.0, "log10_of_the_rate_per_second": {"r²SCAN": 5.6, "HSE06": 4.9, "DD-PBE0": 4.6, "HISS": 3.4, "HSE06, relaxed": 4.9}, "range_in_decades": 2.2, "H's_rate_over_D's": 3.3}, "400 °C": {"prefactor_THz": 710.0, "log10_of_the_rate_per_second": {"r²SCAN": 7.4, "HSE06": 6.9, "DD-PBE0": 6.6, "HISS": 5.7, "HSE06, relaxed": 6.9}, "range_in_decades": 1.7, "H's_rate_over_D's": 2.5}}}]}, {"charge": "−1", "start": {"hydrogen_is": "H on metal", "hydrogen": [{"nearest_O_Å": 2.545, "its_metals": "In at 1.79 Å (5 O), In at 2.37 Å (6 O)", "Bader_charge_e": -0.44}]}, "search": "22 relaxations at neighbouring places, 16 NEBs and 21 saddles", "ionising": "It can give electrons to the conduction band, as it becomes a hydroxyl. In r²SCAN the lowest such way found has its top 0.96 eV over the start. That is only an upper bound, and has no rate, since the band lies well over its true edge at this k-point.", "hops": [{"hop": "H moves among the metals", "saddles_on_the_way": 2, "H_moves_Å": [2.73], "film's_change": {"furthest_move": "O by 1.49 Å", "move_over_0.5_Å": "8 O and 2 Zn", "bonds_broken": "2 In–O, 1 Al–O and 3 Zn–O", "bonds_made": "1 In–O and 3 Zn–O"}, "saddle": {"its_unstable_mode_moves_most": "H", "hydrogen": [{"nearest_O_Å": 2.405, "its_metals": "Zn at 1.60 Å (4 O), In at 2.38 Å (4 O)", "Bader_charge_e": -0.42}], "atoms_within_3.5_Å_of_the_moving_H_xyz": "H 0.00 0.00 0.00; Zn -0.20 0.57 1.48; In 0.47 1.80 -1.47; O -0.13 -2.14 -1.09; O -2.15 -0.78 0.75; O 0.79 2.25 0.57; Zn -2.28 0.39 -1.02; O 1.34 0.06 -2.17; In 1.95 -1.68 -1.01; In -1.17 -2.61 0.74; O 3.15 -0.18 0.17; O -1.62 2.22 -1.71; O 0.89 0.29 3.14; O -1.35 1.92 2.37; O 0.13 -2.38 2.38; In 2.80 1.80 0.88; O -1.78 -0.16 -2.99", "imaginary_wavenumber_cm⁻¹": 278}, "end": {"hydrogen_is": "H on metal", "hydrogen": [{"nearest_O_Å": 2.428, "its_metals": "Zn at 1.63 Å (4 O), In at 1.92 Å (4 O)", "Bader_charge_e": -0.43}]}, "end_over_the_start_eV": {"r²SCAN": 0.16, "HSE06": 0.03, "DD-PBE0": 0.0, "HISS": -0.19, "HSE06, relaxed": 0.04}, "barrier_eV": {"r²SCAN": 0.67, "HSE06": 0.63, "DD-PBE0": 0.61, "HISS": 0.56, "HSE06, relaxed": 0.63}, "barrier's_range_across_methods": {"eV": 0.11, "percent_of_their_mean": 18}, "zero-point_change_eV": 0.04, "rates": {"100 °C": {"prefactor_THz": 1.4, "log10_of_the_rate_per_second": {"r²SCAN": 3.1, "HSE06": 3.7, "DD-PBE0": 3.9, "HISS": 4.6, "HSE06, relaxed": 3.6}, "range_in_decades": 1.5, "H's_rate_over_D's": 1.3}, "250 °C": {"prefactor_THz": 1.9, "log10_of_the_rate_per_second": {"r²SCAN": 5.8, "HSE06": 6.2, "DD-PBE0": 6.4, "HISS": 6.9, "HSE06, relaxed": 6.2}, "range_in_decades": 1.1, "H's_rate_over_D's": 1.3}, "400 °C": {"prefactor_THz": 2.2, "log10_of_the_rate_per_second": {"r²SCAN": 7.3, "HSE06": 7.6, "DD-PBE0": 7.8, "HISS": 8.1, "HSE06, relaxed": 7.6}, "range_in_decades": 0.8, "H's_rate_over_D's": 1.3}}}, {"hop": "from H on metal to a hydroxyl", "saddles_on_the_way": 1, "H_moves_Å": [4.69], "film's_change": {"furthest_move": "O by 1.13 Å", "move_over_0.5_Å": "1 O", "bonds_broken": "2 In–O"}, "saddle": {"its_unstable_mode_moves_most": "H", "hydrogen": [{"nearest_O_Å": 1.459, "its_metals": "In at 1.74 Å (4 O), In at 2.20 Å (6 O)", "Bader_charge_e": -0.05}], "atoms_within_3.5_Å_of_the_moving_H_xyz": "H 0.00 0.00 0.00; O 1.26 -0.67 0.31; In -0.20 0.99 -1.42; In -0.49 -1.40 1.63; Zn 1.69 1.11 1.12; O -0.15 -1.29 -2.27; O -1.96 -1.76 0.11; O 1.16 2.43 -0.17; O 0.45 0.35 2.66; In 1.20 -2.39 -0.95; O -2.22 0.15 2.11; O 1.47 1.15 -2.76; O 0.75 -3.09 1.20; Al -1.10 1.15 3.06; In -2.40 -1.50 -2.00", "imaginary_wavenumber_cm⁻¹": 1198}, "end": {"hydrogen_is": "a hydroxyl", "hydrogen": [{"nearest_O_Å": 0.996, "next_O_Å": 1.71, "between_those_O_Å": 2.67, "nearest_O's_metals": "Zn at 2.03 Å (4 O), In at 2.26 Å (6 O)", "Bader_charge_e": 0.59}], "trapped_electrons": {"of_the_highest_filled_level": "In with 4 O has 30% (and gains 0.83 e), In with 5 O has 4% (and gains 0.12 e)", "closest_of_those_metals": "In–In at 3.53 Å, against 3.69 in the perfect film"}}, "end_over_the_start_eV": {"r²SCAN": -0.11, "HSE06": -0.19, "DD-PBE0": -0.12, "HISS": 0.11, "HSE06, relaxed": -0.2}, "barrier_eV": {"r²SCAN": 1.77, "HSE06": 1.81, "DD-PBE0": 1.85, "HISS": 2.04, "HSE06, relaxed": 1.79}, "barrier's_range_across_methods": {"eV": 0.26, "percent_of_their_mean": 14}, "zero-point_change_eV": -0.05, "rates": {"100 °C": {"prefactor_THz": 430.0, "log10_of_the_rate_per_second": {"HSE06": -9.8, "DD-PBE0": -10.4, "HISS": -12.9, "HSE06, relaxed": -9.5}, "range_in_decades": 3.3, "H's_rate_over_D's": 2.7}, "250 °C": {"prefactor_THz": 220.0, "log10_of_the_rate_per_second": {"HSE06": -3.1, "DD-PBE0": -3.5, "HISS": -5.3, "HSE06, relaxed": -2.9}, "range_in_decades": 2.4, "H's_rate_over_D's": 1.8}, "400 °C": {"prefactor_THz": 170.0, "log10_of_the_rate_per_second": {"HSE06": 0.7, "DD-PBE0": 0.4, "HISS": -1.0, "HSE06, relaxed": 0.8}, "range_in_decades": 1.8, "H's_rate_over_D's": 1.6}}, "notes": ["At the saddle, in r²SCAN, the highest filled level lies over the conduction edge or within 0.3 eV of it, so in a larger cell the band may take its electrons.", "At the end, in r²SCAN, the highest filled level lies over the conduction edge or within 0.3 eV of it, so in a larger cell the band may take its electrons."]}]}], "note_on_the_runs": "A run of rough relaxations has up to four, with the time of all and the steps of the longest.", "run_times": ["rough r²SCAN relaxations of a search, in our DFT code, 12 runs (155 atoms): 109 to 965 s each on 4 vCPUs (AMD EPYC, Intel Xeon).", "rough r²SCAN bands, with their saddles and descents, in our DFT code, 41 runs (155 atoms): 228 to 2,894 s each on 4 vCPUs (AMD EPYC, Intel Xeon).", "r²SCAN saddle search and single point, in our DFT code, 6 runs (155 atoms): 187 to 528 s each on 8 vCPUs (AMD EPYC, Intel Xeon).", "single points in HSE06, DD-PBE0, HISS, with the search for lower states, in our DFT code, 10 runs (155 atoms): 36 to 95 s each on one H100.", "HSE06 saddle search and single point, in our DFT code, 5 runs (155 atoms): 27 to 38 s each on one H100.", "r²SCAN relaxation and single point, in our DFT code, 5 runs (155 atoms): 154 to 422 s each on 8 vCPUs (AMD EPYC, Intel Xeon).", "HSE06 relaxation and single point, in our DFT code, 5 runs (155 atoms): 22 to 29 s each on one H100.", "the whole cell's rough r²SCAN force constants, by finite differences, in our DFT code, 7 runs (155 atoms): 146 to 172 s each on one H100."]}